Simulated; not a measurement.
{"step": "RuH2(PF3)4* → RuH2(PF3)3* + PF3*", "face": "RuAl(100)", "about": "Part of a network of reactions for the thermal atomic layer deposition of RuAl on itself. The slab was cut from the crystal at rev-vdW-DF2's lattice (a = 2.993 Å), and is 8.8 Å thick, with its lowest 57% of atoms held and Al outermost. In rev-vdW-DF2 it had the lowest surface energy of 8 endings of 5 low-index faces that aren't polar, each in its smallest cell, at chemical potentials midway between those of the film's equilibria with its two neighbouring solids. In rev-vdW-DF2's tests of this slab with Cl, CO and an adatom, a finer k-mesh than the energies' moved an energy of adsorption by up to 0.02 eV (0.9%), a wider cell (where the site was the same) by 0.02 eV (0.9%), and more held layers by 0.02 eV (1.2%), where the percentages are of those energies' mean size.", "method": "Plane-wave PAW DFT in our DFT code. rev-vdW-DF2 made the structures and vibrations, from starts that learned potentials proposed, and r²SCAN+rVV10, optB88-vdW and RPBE are single points on those structures. optB88-vdW is close kin to rev-vdW-DF2, so their agreement shows little, and RPBE has no dispersion, so it binds large fragments too weakly. A star marks what is adsorbed. Each fragment is alone in its cell on a clean face, where a film that grows is crowded and rough. Energies are electronic, with no zero-point energy unless they say so. The slab is Al72Ru54, with its lowest 72 atoms held, in a cell of 1.61 nm² by 27.5 Å, with a dipole correction. Its k-mesh is 2×2 shifted for structures and 3×3 for energies, which are extrapolated from a Gaussian smearing of 0.2 eV. Each energy had a search for lower electronic states. rev-vdW-DF2's also tested for a magnet, and the other methods have spin only where it found one. Wavenumbers are with the slab held still, so by the reduced mass the stretch of a bond to one of its atoms is too low, by up to about half where that atom is much the lighter. Reactants and products are each at their lowest found, and apart, from runs that aren't among those timed here. For a metal complex that any cycle doses, a whole silane, H2, O2, O3 and N2O, that is only among the forms in which it lands from the gas. Free molecules and solids were relaxed in rev-vdW-DF2 too, in cells and meshes of their own, and each method has one cutoff for them and the slab. Atoms count as bonded within 1.22 times the sum of their covalent radii plus 0.1 Å, and hollows of different stacking aren't told apart.", "search": "The learned potential PET-MAD began 18 scans and 40 guesses with the bonds half made, and refined the lowest, which it also tried at 24 other places. Another learned potential climbed from 32 copies of the lowest tops. DFT tried 3 of the lowest paths, and a lower one may exist. Moves between sites and conformers are taken to be faster than the step. One calculator jumped between all these structures, which is the likely cause of any warning on its trajectory's energy.", "known_errors": ["Against 15 barriers of small molecules on Ru, Rh, Ir and NiAl, derived from measurements (three are those of functionals that match molecular beams, one of them RPBE), the mean absolute error was 0.41 eV (46% of the mean size) in rev-vdW-DF2, 0.50 (55%) in r²SCAN+rVV10, 0.35 (39%) in optB88-vdW and 0.16 (18%) in RPBE. On average rev-vdW-DF2 put the 7 from the gas 0.56 eV (77%) too low, the 5 splittings on the surface 0.29 eV (31%) too low and the 3 recombinations 0.28 eV (22%) too high. In rev-vdW-DF2, 29 differences between them of over 0.2 eV (0.87 on average) were 58% off, and 86% had the right sign. So rev-vdW-DF2 missed our pass mark (0.2 eV and 25%, with differences under 50% off and 85% right in sign). RPBE met it. Trends between faces are barely tested. No measured case had a halogen, a precursor or a large ligand, or was on Mo or a silicide.", "In all 26 whole reactions that were checked against tabulated enthalpies (of metal halides, carbonyls and RuO₄), all four methods put the way from the gaseous precursor to the film too far uphill, by a mean 1.6 to 1.9 eV a molecule (47% to 57% of the mean size). Their spread doesn't show this error, and how it's shared among the steps is unknown.", "A random 162 steps were searched again on PET-MAD alone, about three times as hard and from another seed. In rev-vdW-DF2 its top was over 0.1 eV lower (about 14% of a typical barrier) in 24, and that much higher in 11. Only 10 of the lower ones were converged saddles that lead to the products, and those were at most 0.5 eV lower.", "As a test of the program alone, VASP made r²SCAN+rVV10 single points on the same structures for 1099 steps of smaller fragments without spin. Its barriers differed from our DFT code's by a mean 0.004 eV (0.6% of their mean size), and by at most 0.03."], "outcome": "On the lowest proposed path DFT couldn't converge this step's saddle, so the barrier is only an estimate, which may be too high or too low. The top is no stationary point: DFT relaxed it with its reacting coordinates held where PET-MAD's path was highest, and with springs on any other bond within the adsorbate that was about to part. Its distances from the slab were held too, as a first relaxation slid away from that point or was otherwise unsound. ", "in_rev-vdW-DF2": {"apart": {"RuH2(PF3)4*": "no bond to the slab", "RuH2(PF3)3*": "Ru to 1 Al; H to 1 Al (×2)", "PF3*": "P to 4 Al; F to 1 Al (×2)"}, "at_the_top": {"bonds_to_the_slab_Å": {"F10–Al(s)": [2.28], "F13–Al(s)": [2.32], "F14–Al(s)": [2.08], "F17–Al(s)": [2.09], "H18–Al(s)": [1.9], "H19–Al(s)": [1.88]}, "own_bonds_Å": {"Ru1–P3": 2.23, "F2–P3": 1.58, "P3–F4": 1.58, "P3–F5": 1.59, "Ru1–P7": 2.24, "F6–P7": 1.59, "P7–F8": 1.58, "P7–F9": 1.58, "Ru1–P11": 2.22, "F10–P11": 1.69, "P11–F12": 1.59, "P11–F13": 1.69, "Ru1–P15": 2.62, "F14–P15": 1.72, "P15–F16": 1.75, "P15–F17": 1.72, "Ru1–H18": 1.74, "Ru1–H19": 1.74}, "bader_charge_e": -2.04, "bader_charges_e": {"Ru1": 0.1, "F2": -0.79, "P3": 2.35, "F4": -0.79, "F5": -0.8, "F6": -0.8, "P7": 2.35, "F8": -0.79, "F9": -0.79, "F10": -0.85, "P11": 2.08, "F12": -0.79, "F13": -0.85, "F14": -0.87, "P15": 1.79, "F16": -0.77, "F17": -0.87}, "work_function_eV": {"clean": 3.39, "with_it": 4.38}, "largest_move_of_a_slab_atom_Å": 0.11, "wavenumbers_cm-1": "34i 23i 19i 6i 21 35 39 47 54 64 65 68 80 83 93 110 127 147 152 175 186 202 203 206 245 251 272 282 283 302 309 345 356 358 367 369 415 420 469 478 487 505 535 556 556 602 755 772 793 810 814 823 826 832 867 1525 1591"}}, "notes": ["RuH2(PF3)4* is taken as it lands from the gas, with no full bond from its Ru to the slab. A form with one may be much lower, and may be the one in which it lands on another face.", "Whatever has over nine atoms other than H is in a wider cell than the rest. Each energy is taken against its own cell's clean slab.", "In RPBE the reactant lies above the free molecule at this structure, so that method's rates here mean little.", "In rev-vdW-DF2, optB88-vdW the top lies below the reactants or the products, so the barrier is only the rise to the higher of those."], "run_times": ["a search for a fragment's poses with the learned potential PET-MAD (145 atoms): 1,086 s on 16 vCPUs (AMD EPYC).", "a search for a step's saddles with the learned potential PET-MAD (145 atoms): 4,252 s on 16 vCPUs (Intel Xeon).", "rev-vdW-DF2 search for a saddle and its ends in our DFT code, with the learned potential PET-MAD choosing the steps, 3 runs (145 atoms): 4,069 to 10,760 s each on 16 vCPUs (AMD EPYC, Intel Xeon).", "rev-vdW-DF2 relaxation of a slab in our DFT code (126 atoms): 84 s on 16 vCPUs (AMD EPYC).", "rev-vdW-DF2 single point on a slab in our DFT code, with a search for lower electronic states, 3 runs (126 to 145 atoms): 52 to 442 s each on 16 vCPUs (AMD EPYC).", "r²SCAN+rVV10 single point on a slab in our DFT code, with a search for lower electronic states, 2 runs (126 to 145 atoms): 325 to 481 s each on 16 vCPUs (AMD EPYC).", "optB88-vdW single point on a slab in our DFT code, with a search for lower electronic states, 2 runs (126 to 145 atoms): 82 to 91 s each on 16 vCPUs (AMD EPYC).", "RPBE single point on a slab in our DFT code, with a search for lower electronic states, 2 runs (126 to 145 atoms): 63 to 85 s each on 16 vCPUs (AMD EPYC).", "searches for saddles and their ends with a learned potential, and not DFT (145 atoms): 66 s on one shared H100.", "rev-vdW-DF2 relaxation of a held top in our DFT code, with the learned potential PET-MAD choosing the steps (145 atoms): 360 s on 16 vCPUs (Intel Xeon).", "rev-vdW-DF2 force constants of an adsorbate by finite differences in our DFT code, 4 runs (145 atoms): 698 to 1,072 s each on 16 vCPUs (AMD EPYC)."]}